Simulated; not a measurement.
{"formula": "TiSbS4", "space_group": "P2/m", "property": "electric field gradients and quadrupole couplings", "method": {"name": "r²SCAN+rVV10", "program": "dft", "known_error": "In our tests on 74 crystals, 83 quadrupole couplings of various elements lay typically 10% from the measured ones, and within 25% four times in five, though small ones can be far off."}, "notes": ["The gradients are for atoms at rest. Vzz is the tensor's principal value of largest size. A coupling is the size of eQVzz/h, for the isotope's tabulated quadrupole moment Q (Stone, IAEA, INDC(NDS)-0833, 2021). A site's number counts its element's sites in the structure's order.", "Spin–orbit coupling is left out, which can move the gradients at and beside Sb. In our tests it moved some heavy elements' by next to nothing, and Bi's in Bi₂Se₃ by over half."], "caution": "Some of these results are doubtful; see the notes after them.", "values": {"sites": {"Ti": {"Vzz_1e21_V_per_m2": -1.5, "asymmetry": 0.22, "isotope": "49Ti", "quadrupole_coupling_size_MHz": 8.97, "highest_NQR_line_MHz": 1.91}, "Sb": {"Vzz_1e21_V_per_m2": 2.91, "asymmetry": 0.69, "Vzz_axis": "at 57° to its shortest bond (to S)", "isotope": "121Sb", "quadrupole_coupling_size_MHz": 38.2, "highest_NQR_line_MHz": 10.6}, "S1": {"Vzz_1e21_V_per_m2": -10.2, "asymmetry": 0.13, "isotope": "33S", "quadrupole_coupling_size_MHz": 17.0, "highest_NQR_line_MHz": 8.55}, "S2": {"Vzz_1e21_V_per_m2": 9.53, "asymmetry": 0.27, "isotope": "33S", "quadrupole_coupling_size_MHz": 16.0, "highest_NQR_line_MHz": 8.09}}}, "structure": {"cell": {"a": 6.297, "b": 3.556, "c": 5.819, "beta": 90.86}, "sites": [["Ti", "1a", 0, 0, 0], ["Sb", "1e", 0.5, 0.5, 0], ["S", "2m", 0.3152, 0, 0.2483], ["S", "2n", 0.1542, 0.5, 0.762]], "relaxed_in": "r²SCAN+rVV10", "starting_structure": "a calculated one from the Alexandria database"}, "ground_state": {"method": "r²SCAN+rVV10", "program": "dft", "energy_above_hull_meV_per_atom": 54, "magnetic_order": "none"}, "notes_on_the_results": {"notes": ["At Sb, a coarser mesh of k-points changes the gradient by 6%.", "By Löwdin's projections, Sb's p orbital along the axis of Vzz holds 0.78 electrons, and the two across it 0.80 each on average. These counts move charge from anions to cations, so they compare only between sites with like neighbours, and to about 0.03 electron. In our tests an imbalance of under 0.2 electron followed the gradient poorly.", "At Ti, S1 and S2, a coarser mesh of k-points may change the gradient by up to a quarter, or by 0.04 × 10²¹ V/m² where it is small."]}, "run_times": {"this_property": ["r²SCAN+rVV10 single point with electric field gradients, 2 runs (6 atoms): 12 s (1,400 k-points) and 21 s (2,880 k-points) on 16 vCPUs (AMD EPYC).", "r²SCAN+rVV10 single point (6 atoms, 672 k-points): 11 s on 16 vCPUs (AMD EPYC).", "Together these used 12 vCPU-minutes."]}}